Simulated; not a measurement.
{"formula": "BiHgSbS4", "space_group": "C2/m", "property": "band gap", "method": {"name": "HSE06, without phonons or spin–orbit coupling, but for the values that name the coupling", "program": "dft", "known_error": "In our tests on 56 compounds of Tl, Pb or Bi, HSE06 without spin–orbit coupling missed the measured gap by 0.5 eV on average, and was usually too wide."}, "notes": ["The change that spin–orbit coupling makes to the gap is from HSE06 made self-consistent with it.", "In our tests on 16 gaps under 4 eV, HSE06 with the coupling was 0.2 eV narrower than measured on average, and it can be 1 eV narrower in an ionic crystal.", "Coordinates of k are in the reciprocal axes of the conventional cell."], "values": {"band_gap_eV": 1.68, "gap_type": "direct", "valence_top_at": "zone-boundary point k = (1, 0, 0)", "conduction_bottom_at": "zone-boundary point k = (1, 0, 0)", "least_direct_gap_eV": 1.68, "band_gap_with_spin_orbit_eV": 1.44, "least_direct_gap_with_spin_orbit_eV": 1.44}, "structure": {"cell": {"a": 14.295, "b": 4.007, "c": 14.074, "beta": 118.98}, "sites": [["Bi", "4i", 0.2254, 0, 0.368], ["Hg", "2a", 0, 0, 0], ["Hg", "2c", 0, 0, 0.5], ["Sb", "4i", 0.3487, 0, 0.1325], ["S", "4i", 0.006, 0, 0.8349], ["S", "4i", 0.1564, 0, 0.6714], ["S", "4i", 0.306, 0, 0.9386], ["S", "4i", 0.3742, 0, 0.572]], "relaxed_in": "r²SCAN+rVV10", "starting_structure": "a calculated one, made by putting other elements into a structure from the Materials Project or the Crystallography Open Database and relaxing it with the learned potential PET-OMat"}, "ground_state": {"method": "r²SCAN+rVV10", "program": "dft", "energy_above_hull_meV_per_atom": 5, "band_gap_eV": 1.24, "band_gap_with_spin_orbit_eV": 1.04, "magnetic_order": "none"}, "run_times": {"this_property": ["HSE06 single point with band energies (14 atoms, 54 k-points, bands at 5 k-points): 90 s on 16 vCPUs (Intel Xeon).", "HSE06 single point (14 atoms, 16 k-points): 8 s on 16 vCPUs (AMD EPYC).", "HSE06+SOC single point (14 atoms, 16 k-points): 52 s on 16 vCPUs (AMD EPYC).", "Together these used 40 vCPU-minutes."]}}